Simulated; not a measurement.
{"formula": "NaBaPdH3", "space_group": "P6_3/mmc", "property": "lattice thermal conductivity", "of": {"temperature_K": 300}, "method": {"name": "the phonons' Boltzmann equation with three-phonon, four-phonon and isotope scattering, and wave-like tunnelling between branches, on forces from r²SCAN", "program": "The DFT code, phono3py 4.13 and FourPhonon 1.3, with our own scripts for the force constants", "known_error": "In our tests near 300 K, some in PBEsol, crystals that were too anharmonic for this method or had imaginary modes came out at 0.3 to 4 times the measured value."}, "notes": ["Wavevectors q are in the reciprocal axes of the conventional cell.", "The remaining notes are on the crystal's structure and ground state.", "The gap in r²SCAN is typically 20 to 30% too narrow, by our tests."], "caution": "Some of these results are doubtful; see the notes after them.", "values": {"conductivity_W_per_m_K": null}, "structure": {"cell": {"a": 6.066, "c": 6.055}, "sites": [["Na", "2a", 0, 0, 0], ["Ba", "2c", "1/3", "2/3", 0.25], ["Pd", "2d", "1/3", "2/3", 0.75], ["H", "6h", 0.8312, 0.6624, 0.25]], "relaxed_in": "r²SCAN", "starting_structure": "a measured one from the Crystallography Open Database"}, "ground_state": {"method": "r²SCAN", "program": "dft", "energy_above_hull_meV_per_atom": 0, "magnetic_order": "none"}, "notes_on_the_results": {"notes": ["The conductivity isn't settled, since in displacements as large as thermal motion's at 300 K the cubic forces are 34.1% of the harmonic ones, and we trust force constants of the lattice at rest only up to 30%. The fitted force constants give no imaginary phonon.", "Its phonons' widths are on average 33.5% of their frequencies, counting none as over 100%, where we trust this perturbation theory only up to 8%. Without four-phonon scattering, whose calculated rates are unsure once they are so high, the mean width would be 19.0%. The solution itself came to 0.96 W/(m K), as a mean over directions. That and the figures below may be far off, and count as no values. In our tests, crystals that were too anharmonic mostly came out at 0.4 to 0.9 times their measured conductivities, but CuI at 4 times. The force constants were fitted to the forces in 62 randomly displaced supercells, with Born charges found by perturbation theory with r²SCAN.", "By direction, the solution came to 0.64 W/(m K) in the plane of a and b, and 1.62 along c.", "The heat capacity is 1.88 MJ/(m³ K). In displacements as large as classical thermal motion's, the cubic forces are 34% of the harmonic ones. The strongest bonds set that figure, which says little of a loosely held atom. Over all the modes, most of which carry little heat, the phonons' widths are on average 33.5% of their frequencies, and would be 19.0% without four-phonon scattering. Four-phonon collisions make 45% of the scattering of those that carry the heat.", "Half of the heat is carried by phonons below 82 cm⁻¹, and nine tenths below 196, in a spectrum that reaches 1560 and whose widest gap runs from 676 to 1394. Half is carried by free paths of over 3.0 nm, in modes that hold 2.7% of the heat capacity. Half is carried by phonons that are faster than 3.1 km/s, and half by those that live longer than 0.79 ps. These medians follow whichever modes still carry the heat, so more scattering can raise them. Those figures are of the mean over directions. In the worst one, half of the heat is carried by modes that hold 0.76% of the heat capacity, and the carriers' velocities have a median component that way of 1.3 km/s, and their lifetimes a median of 1.3 ps. In the best, those are 2.0%, 3.6 km/s and 0.71 ps.", "By frequency, in steps of 25 cm⁻¹ from zero, the shares of the heat are 9, 31, 8, 5, 9, 13, 9, 7 and 3%, with 5% above 225. By branch, counted from the lowest at each wavevector, the first 6 carry 17, 11, 15, 1, 4 and 1%, and the other 30 together 51%.", "These are the 8 modes with the largest shares of the heat on this mesh of 729 wavevectors, each with its number of equivalent wavevectors, its frequency, speed and lifetime, and their joint share: branch 3 at q = (0, 0, 1/9), ×2, 25 cm⁻¹, 3.9 km/s, 16 ps, 3.7%; branch 3 at q = (1/9, 0, 1/9), ×12, 31 cm⁻¹, 3.1 km/s, 4.6 ps, 3.7%; branch 2 at q = (1/9, 0, 1/9), ×12, 23 cm⁻¹, 2.5 km/s, 5.5 ps, 2.9%; branch 1 at q = (2/9, 1/9, 1/9), ×24, 30 cm⁻¹, 3.5 km/s, 1.9 ps, 2.9%; branch 3 at q = (1/9, 0, 0), ×6, 28 cm⁻¹, 3.7 km/s, 2.9 ps, 1.9%; branch 1 at q = (1/3, 1/9, 1/9), ×24, 34 cm⁻¹, 3.8 km/s, 1.1 ps, 1.9%; branch 1 at q = (1/9, 1/9, 1/9), ×12, 27 cm⁻¹, 3.3 km/s, 2.3 ps, 1.8%; branch 17 at q = (2/9, 1/9, 4/9), ×24, 173 cm⁻¹, 4.1 km/s, 0.80 ps, 1.6%. The modes nearest Γ also stand for the longer waves that the mesh misses, so their shares, and those of the lowest frequencies, depend on the mesh. The four-phonon rates are sampled at random, so the lifetime and share of a mode that is scattered mostly that way can be far off.", "It would be 86% higher without four-phonon scattering, the same with one isotope of each element, and 1% lower by relaxation times, which treat every collision as resisting the flow. Tunnelling between modes gives 32% of it, or 0.31 W/(m K), which is left out of the shares of the heat above. Our own correction for the longest sound waves, which phono3py's mesh samples poorly, gives 5% of the conductivity. In grains of 100 nm, whose walls scatter every phonon, it is 0.92 W/(m K), or 96% as much. Of the heat in those grains, tunnelling aside, half is carried below 92 cm⁻¹ and nine tenths below 196, and the lowest three branches carry 40%. With the bulk crystal's tunnelling, the conductivity within such a grain is 0.62 W/(m K) along a, 0.62 along b and 1.52 along c. Tunnelling isn't calculated again for the mean values without four-phonon scattering, with one isotope of each element and in grains, but is held at 0.31 W/(m K).", "By the fitted force constants, the lowest optical mode at Γ is 62 cm⁻¹, moving the atoms mostly perpendicular to c, with 69% of its kinetic energy on Pd and 31% on Ba; and the lowest mode of the waves that double the cell, at M, is 13 cm⁻¹, moving the atoms mostly along c, with 47% of its kinetic energy on Na, 27% on Ba and 19% on Pd. Under 40 cm⁻¹ the fit can be off by tens of cm⁻¹, and can hide a weak instability.", "At 300 K its phonons are strongly damped. Heat then also shifts their frequencies, which is left out, and can change the value by a third or more. The widths and the four-phonon share may be too high, and the conductivity too low, since the crystal has stiff bonds, with phonons up to 1560 cm⁻¹, and where such bonds swing, as in a molecular ion, this method can overstate four-phonon scattering. Hydrogen's zero-point motion is large, and its effect on the force constants is left out. In our test, r²SCAN gave LiH 1.5 times its measured conductivity, and NaH 3 times a pressed pellet's.", "In its harmonic spectrum, by frozen waves, a mode at Γ or on the zone's boundary is too soft, beside the calculation's noise, to be sure of its frequency or that it's real."]}, "run_times": {"this_property": ["Drawing of randomly displaced supercells: 1 s on 4 vCPUs (Intel Xeon).", "r²SCAN single point, 52 runs: from 8 s (60 atoms, 6 k-points) to 21 s (60 atoms, 18 k-points) on 16 vCPUs (AMD EPYC), summing to 11 min.", "r²SCAN single point, 14 runs (36 atoms): from 14 s (2×2×2 k-mesh) to 23 s (12 k-points) on 4 vCPUs (AMD EPYC), summing to 4.4 min.", "r²SCAN DFPT permittivity and Born charges with their ground state (12 atoms, 5×5×5 k-mesh, further k-points of its own for the field's response): 19 s on 16 vCPUs (AMD EPYC).", "phono3py and FourPhonon, phonon Boltzmann transport with three-phonon scattering and randomly sampled four-phonon processes, after a fit of force constants to given forces (12 atoms, 729 three-phonon q-points): 2.0 min on 16 vCPUs (Intel Xeon).", "Together these used 3.8 vCPU-hours."]}}